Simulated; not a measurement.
{"formula": "K3TlSc2O6", "space_group": "C2/m", "property": "relaxed structure and formation energy", "method": {"name": "r²SCAN", "program": "dft", "known_error": "On oxides and halides in our tests, it missed measured formation enthalpies by 0.07 eV per atom and volumes by 1% on average. Its competing phases and elements may have used any of our builds. Put on one zero, their energies agreed within 0.13 meV per atom in nine of ten, but about one magnetic run in fifty ended in another state."}, "notes": ["A learned potential took the relaxation's first steps, and DFT finished it. No distortion of lower symmetry was looked for, except any that an order of spins or orbitals brings, so the crystal may be unstable against one.", "The values with spin–orbit coupling rest on a further run, with no atom moved. All the others leave it out.", "The hull is built from a list of measured and predicted phases of these elements, in the same method. Most of those were relaxed by a learned potential and then loosely by DFT, which in a few left the potential's cell as it was.", "In our tests the cohesive energies of 22 transition metals missed by 0.4 eV per atom on average, and a compound carries its elements' errors in proportion.", "Without spin–orbit coupling, which lowers free atoms of Tl, Pb, Bi and Po, the cohesive energy is too high.", "A label such as K1 counts that element's sites, in the structure's order.", "The formation energy is relative to bcc K, hcp Tl, hcp Sc (ferromagnetic in r²SCAN, unlike the real metal; the moments lower that metal by about 40 meV per Sc atom) and O₂ molecules.", "Our list of phases has no other structure of this formula, so none was compared.", "The gap in r²SCAN is typically 20 to 30% too narrow, by our tests."], "values": {"formation_energy_eV_per_atom": -2.381, "energy_above_hull_meV_per_atom": 30, "cohesive_energy_eV_per_atom": 4.86, "band_gap_eV": 2.81, "gap_is_direct": false, "least_direct_gap_eV": 2.91, "density_g_per_cm3": 4.9, "volume_Å3_per_atom": 14.33, "magnetic_order": "none", "formation_energy_with_spin_orbit_eV_per_atom": -2.374, "band_gap_with_spin_orbit_eV": 2.81, "least_direct_gap_with_spin_orbit_eV": 2.9, "dimensions_of_bonding": 3, "is_polar": false, "nearest_neighbours_Å": {"Sc–O": 2.16, "Tl–O": 2.31, "K–O": 2.63}, "neighbours": {"K1": "6 O (2 at 2.63 and 4 at 2.75 Å)", "K2": "6 O (2 at 2.64, 2 at 2.74 and 2 at 2.75 Å)", "Tl": "6 O (2 at 2.31 and 4 at 2.32 Å) [TlO₆ octahedron, angles 82 to 98°]", "Sc": "6 O at 2.16 Å [ScO₆ octahedron, angles 81 to 95°]", "O1": "2 Sc at 2.16 Å, 1 Tl at 2.31 Å and 3 K (1 at 2.63 and 2 at 2.74 Å)", "O2": "2 Sc at 2.16 Å, 1 Tl at 2.32 Å and 3 K (1 at 2.64 and 2 at 2.75 Å)"}, "shortest_distances_of_other_pairs_Å": {"K–K": 3.23, "Sc–Sc": 3.28, "Tl–Sc": 3.28, "K–Tl": 3.59, "K–Sc": 3.61}, "lowest_mixture_of_other_formulas": [{"formula": "KScO2", "space_group": "R-3m", "share_of_atoms": 0.667, "formation_energy_eV_per_atom": -3.025, "structure_is_from": "the Materials Project"}, {"formula": "KTlO2", "space_group": "R-3m", "share_of_atoms": 0.333, "formation_energy_eV_per_atom": -1.182, "structure_is_from": "the Materials Project"}], "energy_above_that_mixture_meV_per_atom": 30}, "structure": {"cell": {"a": 5.69, "b": 9.857, "c": 6.42, "beta": 107.17}, "sites": [["K", "2a", 0, 0, 0], ["K", "4g", 0, 0.3363, 0], ["Tl", "2d", 0, 0.5, 0.5], ["Sc", "4h", 0, 0.1669, 0.5], ["O", "4i", 0.2073, 0, 0.6844], ["O", "8j", 0.2391, 0.3226, 0.6853]], "relaxed_in": "r²SCAN", "before_relaxation": {"source": "a calculated one from the Alexandria database", "space_group": "C2/m", "cell": {"a": 5.76, "b": 9.979, "c": 6.49, "beta": 107.19}, "sites": [["K", "2a", 0, 0, 0], ["K", "4g", 0, 0.3361, 0], ["Tl", "2d", 0, 0.5, 0.5], ["Sc", "4h", 0, 0.167, 0.5], ["O", "4i", 0.206, 0, 0.6845], ["O", "8j", 0.2398, 0.3219, 0.6853]]}}, "notes_on_the_results": {"notes": ["Through its 6 O, Tl shares edges with 6 Sc. Through its 6 O, Sc shares edges with 3 Tl and 3 Sc. That count leaves out K.", "No moments survive from a start with parallel spins.", "The band gap is indirect, from the zone-boundary point k = (0, 1, 0.5) to Γ. The least direct gap lies at Γ. Here k is in the reciprocal axes of the conventional cell."]}, "run_times": {"relaxation_and_ground_state": ["The learned potential PET-MAD, first guess at the structure, which DFT may not use (12 atoms): 19 s on 4 vCPUs (AMD EPYC).", "r²SCAN single point, 3 runs (12 atoms): from 10 s (40 k-points) to 32 s (245 k-points) on 4 vCPUs (Intel Xeon), summing to 69 s.", "r²SCAN relaxation (12 atoms, 4×4×4 k-mesh, 5 steps): 30 s on 4 vCPUs (Intel Xeon).", "r²SCAN single point with band energies (12 atoms, 4×4×4 k-mesh, bands at 126 k-points): 10 s on 16 vCPUs (Intel Xeon).", "r²SCAN single point with band energies (12 atoms, 4×4×4 k-mesh, bands at 33 k-points): 17 s on 4 vCPUs (Intel Xeon).", "r²SCAN+SOC single point with band energies (12 atoms, 40 k-points, bands at 11 k-points): 11 s on 16 vCPUs (Intel Xeon).", "Together these used 15 vCPU-minutes."]}}